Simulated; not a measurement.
{"formula": "YPt3", "space_group": "Pm-3m", "property": "relaxed structure and ground state", "method": {"name": "optB86b-vdW", "program": "VASP 6.6.1", "in_general": "The crystal is relaxed with density functional theory in VASP, a plane-wave PAW code, using optB86b-vdW, a nonlocal van der Waals functional, with spin. DFT starts from a learned potential's guess (PET-MAD or PET-OMat) where that lies near the starting structure, and from the starting structure too where the guess goes far. A few collinear magnetic orders are tried wherever a moment survives, and the relaxation keeps the starting symmetry unless such an order lowers it. All this is at 0 K, for perfectly ordered crystals, without zero-point energy, spin–orbit coupling or a Hubbard U. VASP gives the energies, forces and stresses, and our own optimiser moves the atoms and the cell, with the stress corrected for the finite cutoff."}, "values": {"volume_Å3_per_atom": 17.16, "density_g_per_cm3": 16.31, "formation_energy_eV_per_atom": -1.027, "band_gap_eV": 0.0, "magnetic_order": "none"}, "structure": {"cell": {"a": 4.095}, "sites": [["Y", "1a", 0, 0, 0], ["Pt", "3c", 0, 0.5, 0.5]], "relaxed_in": "optB86b-vdW", "starting_structure": "a measured one from the Crystallography Open Database", "before_relaxation": {"space_group": "Pm-3m", "cell": {"a": 4.069}, "sites": [["Y", "1a", 0, 0, 0], ["Pt", "3c", 0, 0.5, 0.5]]}}, "measured": ["Measured at an unlisted temperature: a = 4.069 Å (Erdmann and Keller, Journal of Solid State Chemistry 7, 40, 1973; COD 1537937). The relaxed volume is 1.9% larger."], "notes_on_the_results": {"notes": ["Relaxed YPt₃: space group Pm-3m, 4 atoms in the primitive cell, 17.16 Å³ per atom, 16.31 g/cm³", "Neighbours: Y has 12 Pt at 2.90 Å [cuboctahedron]. Pt has 4 Y at 2.90 Å and 8 Pt at 2.90 Å [cuboctahedron].", "Formation energy: −1.027 eV per atom, from hcp Y (space group P6_3/mmc) and fcc Pt (space group Fm-3m).", "Magnetism: no moments. No lower state came from starting with parallel or opposed spins.", "Band gap (optB86b-vdW): none, so it is a metal. The density of states at the Fermi level, averaged over about 0.1 eV, is 0.76 per eV per atom."]}, "run_times": {"this_calculation": ["VASP, optB86b-vdW single point, 10 runs (light settings): from 16 s (4 atoms, 500 k-points) to 1.9 min (8 atoms, 6×6×6 k-mesh, spin-polarised) on 16 vCPUs, summing to 9.4 min.", "The learned potential PET-OMat, finite-difference Hessian to precondition DFT's relaxation, 2 runs (4 atoms): 10 to 11 s each on 4 vCPUs (AMD EPYC).", "VASP, optB86b-vdW relaxation, 2 runs (4 atoms, 3 steps): 48 s (7×7×7 k-mesh) and 82 s (1,458 k-points) on 16 vCPUs (AMD EPYC).", "VASP, optB86b-vdW single point with band energies (4 atoms, 686 k-points, bands at 78 k-points): 38 s on 16 vCPUs (AMD EPYC).", "Together these used 3.3 vCPU-hours."]}}